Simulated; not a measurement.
{"formula": "La3Mg3Ru2", "space_group": "C2/m", "property": "plasma frequency and Fermi velocity", "method": {"name": "r²SCAN", "program": "The DFT code and BoltzTraP2 26.3.1", "known_error": "In our tests on 28 metals, its plasma frequencies missed the measured ones by 13% in the median and were mostly too high, most of all in the magnets Fe and FeSn, at 1.7 and 2.6 times the measured."}, "notes": ["BoltzTraP2 interpolated the bands from 2139 irreducible k-points. The sums over the Fermi surface are at 300 K, without spin–orbit coupling. The plasma frequency is Drude's, unscreened. All electrons are taken to have one mean free path λ, which isn't calculated. Correlations that make electrons heavier are left out."], "structure": {"cell": {"a": 15.575, "b": 5.172, "c": 5.17, "beta": 96.93}, "sites": [["La", "2a", 0, 0, 0], ["La", "4i", 0.1703, 0, 0.5629], ["Mg", "2d", 0, 0.5, 0.5], ["Mg", "4i", 0.3615, 0, 0.9691], ["Ru", "4i", 0.2002, 0, 0.119]], "relaxed_in": "r²SCAN", "starting_structure": "a calculated one from the Alexandria database"}, "values": {"plasma_frequency_eV": 3.03, "rms_fermi_velocity_1e5_m_per_s": 3.28, "resistivity_times_mean_free_path_1e-16_ohm_m2": 19.7, "lowest_plasma_frequency_eV": 2.43, "highest_plasma_frequency_eV": 3.48, "resistivity_times_mean_free_path_along_best_axis_1e-16_ohm_m2": 15.6, "resistivity_times_mean_free_path_along_worst_axis_1e-16_ohm_m2": 26.7}, "ground_state": {"method": "r²SCAN", "program": "dft", "energy_above_hull_meV_per_atom": 45, "magnetic_order": "none"}, "notes_on_the_results": {"notes": ["The plasma frequency is 3.48 eV normal to the ab plane, 3.09 along b and 2.43 along a, with a root mean square of 3.03. On their own k-mesh, these sums have 0.84 states per eV and atom at the Fermi level.", "The resistivity times λ is 15.6 × 10⁻¹⁶ Ω m² normal to the ab plane, 19.6 along b and 26.7 along a, with a harmonic mean of 19.7."]}, "run_times": {"this_property": ["r²SCAN single point with band energies, 8 runs (8 atoms, 240 k-points): from 12 s (bands at 110 k-points) to 32 s (bands at 1,069 k-points) on 16 vCPUs (AMD EPYC), summing to 2.6 min.", "BoltzTraP2, band interpolation and Boltzmann transport, 4 runs (8 atoms, 5 bands): from 3 s (110 irreducible k-points) to 19 s (2,139 irreducible k-points) on 4 vCPUs (AMD EPYC), summing to 29 s.", "Together these used 43 vCPU-minutes."]}}